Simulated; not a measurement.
{"formula": "Cs2Au2P2S6", "space_group": "C2/m", "property": "spin–orbit splittings at the band edges", "method": {"name": "r²SCAN with spin–orbit coupling", "program": "dft", "known_error": "In our tests on 11 semiconductors with no atom heavier than tellurium, r²SCAN's split-off energies were typically 5% under the measured ones (in Carrier and Wei, arXiv:cond-mat/0403409), while its gaps are usually too narrow, and its spin splittings have had only one test against measurement (Sakano et al., arXiv:1205.3005)."}, "notes": ["The bands, and so the gap, were made self-consistent with spin–orbit coupling, with no atom moved.", "The crystal has an inversion, which with time reversal keeps every level twofold, so no band's spins are split.", "Coordinates of k are in the reciprocal axes of the conventional cell.", "The remaining notes are on the crystal's structure and ground state.", "The gap in r²SCAN+rVV10 is typically 20 to 30% too narrow, by our tests."], "structure": {"cell": {"a": 12.505, "b": 7.084, "c": 7.908, "beta": 112.01}, "sites": [["Cs", "4i", 0.2063, 0, 0.732], ["Au", "4g", 0, 0.2545, 0], ["P", "4i", 0.4708, 0, 0.3462], ["S", "4i", 0.3007, 0, 0.2289], ["S", "8j", 0.0528, 0.2568, 0.3112]], "relaxed_in": "r²SCAN+rVV10", "starting_structure": "a calculated one, made by putting other elements into a structure from the Materials Project or the Crystallography Open Database and relaxing it with the learned potential PET-OMat"}, "values": {"r²SCAN_gap_without_the_coupling_eV": 2.07, "r²SCAN_gap_with_the_coupling_eV": 2.02, "valence_top_at": "zone-boundary point k = (0, 0, 0.5)", "conduction_bottom_at": "zone-boundary point k = (0, 0, 0.5)", "valence_spin_splitting_meV": 0, "valence_spin_splitting_coefficient_α_eV_Å": 0, "conduction_spin_splitting_meV": 0, "conduction_spin_splitting_coefficient_α_eV_Å": 0}, "ground_state": {"method": "r²SCAN+rVV10", "program": "dft", "energy_above_hull_meV_per_atom": 0, "magnetic_order": "none"}, "notes_on_the_results": {"notes": ["Without the coupling, neither edge is a threefold level that lies clear of the other bands, so no split-off energy is given."]}, "run_times": {"this_property": ["r²SCAN single point, 2 runs (12 atoms): 12 s (30 k-points) and 23 s (135 k-points) on 4 vCPUs (Intel Xeon).", "r²SCAN single point with band energies (12 atoms, 30 k-points, bands at 75 k-points): 12 s on 16 vCPUs (Intel Xeon).", "r²SCAN single point with band energies (12 atoms, 30 k-points, bands at 18 k-points): 16 s on 4 vCPUs (Intel Xeon).", "r²SCAN+SOC single point with band energies (12 atoms, 30 k-points, with a search for the band edges over many further k-points): 17 s on 16 vCPUs (Intel Xeon).", "Together these used 11 vCPU-minutes."]}}